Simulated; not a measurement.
{"formula": "AgSeO4", "space_group": "C2/c", "property": "relaxed structure and formation energy", "method": {"name": "r²SCAN", "program": "dft", "known_error": "On oxides and halides in our tests, it missed measured formation enthalpies by 0.07 eV per atom and volumes by 1% on average. Its competing phases and elements may have used any of our builds. Put on one zero, their energies agreed within 0.13 meV per atom in nine of ten, but about one magnetic run in fifty ended in another state."}, "notes": ["The hull is built from a list of measured and predicted phases of these elements, in the same method. Most of those were relaxed by a learned potential and then loosely by DFT, which in a few left the potential's cell as it was.", "In our tests the cohesive energies of 22 transition metals missed by 0.4 eV per atom on average, and a compound carries its elements' errors in proportion.", "A label such as O1 counts that element's sites, in the structure's order.", "The formation energy is relative to fcc Ag, trigonal Se and O₂ molecules.", "r²SCAN can choose the wrong magnetic order, or give one to a crystal that really has none."], "caution": "Some of these results are doubtful; see the notes after them.", "structure": {"cell": {"a": 8.368, "b": 5.424, "c": 8.228, "beta": 95.35}, "sites": [["Ag", "4c", 0.25, 0.25, 0], ["Se", "4e", 0, 0.0831, 0.25], ["O", "8f", 0.0139, 0.2545, 0.0853], ["O", "8f", 0.1657, 0.0849, 0.7722]], "relaxed_in": "r²SCAN", "before_relaxation": {"source": "a calculated one, made by putting other elements into a structure from the Materials Project or the Crystallography Open Database and relaxing it with the learned potential PET-OMat", "space_group": "C2/c", "cell": {"a": 8.222, "b": 6.53, "c": 8.15, "beta": 99.21}, "sites": [["Ag", "4c", 0.25, 0.25, 0], ["Se", "4e", 0, 0.0814, 0.25], ["O", "8f", 0.0147, 0.2274, 0.0819], ["O", "8f", 0.1746, 0.0586, 0.7853]]}}, "values": {"formation_energy_eV_per_atom": -0.476, "energy_above_hull_meV_per_atom": 19, "cohesive_energy_eV_per_atom": 3.27, "band_gap_eV": 0.6, "gap_is_direct": false, "least_direct_gap_eV": 1.53, "density_g_per_cm3": 4.48, "volume_Å3_per_atom": 15.49, "magnetic_order": "ferromagnetic", "kind_of_order_is_decided_in_this_method": true, "net_moment_μB_per_formula_unit": 1.0, "dimensions_of_bonding": 3, "is_polar": false, "nearest_neighbours_Å": {"Se–O": 1.66, "Ag–O": 2.14}, "neighbours": {"Ag": "4 O (2 at 2.14 and 2 at 2.16 Å) [AgO₄ square, angles 87 to 93°]", "Se": "4 O at 1.66 Å [SeO₄ tetrahedron, angles 106 to 113°]", "O1": "1 Se at 1.66 Å and 1 Ag at 2.16 Å (Se–O–Ag 113°)", "O2": "1 Se at 1.66 Å and 1 Ag at 2.14 Å (Se–O–Ag 122°)"}, "lowest_mixture_of_other_formulas": [{"formula": "Ag2SeO4", "space_group": "Fddd", "share_of_atoms": 0.583, "formation_energy_eV_per_atom": -0.54, "structure_is_from": "the Materials Project"}, {"formula": "SeO2", "space_group": "P4_2/mbc", "share_of_atoms": 0.25, "formation_energy_eV_per_atom": -0.705, "structure_is_from": "the Materials Project"}, {"formula": "O2", "space_group": "C2/m", "share_of_atoms": 0.167, "formation_energy_eV_per_atom": -0.028, "structure_is_from": "the Materials Project"}], "energy_above_that_mixture_meV_per_atom": 19}, "notes_on_the_results": {"notes": ["DFT reaches this structure both by itself and after a learned potential has taken the relaxation's first steps. No distortion of lower symmetry was looked for, except any that an order of spins or orbitals brings, so the crystal may be unstable against one.", "The crystal's relaxation moved far from the starting structure.", "Through its 4 O, Ag shares corners with 4 Se. Through its 4 O, Se shares corners with 4 Ag.", "Another structure of this formula, one built by analogy with a form of CuSeO₄, in space group Pnma, lies 1 meV per atom above the crystal, which counts as a tie, and its volume is about 2% smaller.", "The band gap runs from the top of the valence bands at the zone-boundary point k = (1, 0, 0) in the majority spin to the bottom of the conduction bands at a point near k = (0.89, 0, −0.16) in the other. At their nearest, the two edges' k-points lie 0.15 Å⁻¹ apart. The least direct gap within one spin lies at the zone-boundary point k = (1, 0, 0). Here k is in the reciprocal axes of the conventional cell.", "Without a U, the gap in r²SCAN of a compound with moments on an open d shell can be several times too narrow."]}, "run_times": {"relaxation_and_ground_state": ["The learned potential PET-MAD, first guess at the structure, which DFT may not use (12 atoms): 14 s on 4 vCPUs (AMD EPYC).", "r²SCAN single point, 6 runs (12 atoms): from 9 s (108 k-points, light settings) to 17 s (120 k-points, spin-polarised, light settings) on 4 vCPUs (AMD EPYC), summing to 84 s.", "r²SCAN single point, 17 runs (spin-polarised): from 8 s (12 atoms, 128 k-points, light settings) to 28 s (24 atoms, 120 k-points) on 16 vCPUs (AMD EPYC), summing to 3.8 min.", "r²SCAN relaxation, 5 runs (spin-polarised): from 8 s (12 atoms, 50 k-points, 2 steps) to 35 s (24 atoms, 50 k-points, 9 steps) on 16 vCPUs (AMD EPYC), summing to 97 s.", "r²SCAN single point with band energies, 3 runs (12 atoms, 240 k-points, spin-polarised): from 13 s (bands at 25 k-points) to 27 s (bands at 218 k-points) on 16 vCPUs (AMD EPYC), summing to 56 s.", "Together these used 1.8 vCPU-hours."]}}